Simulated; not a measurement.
{"material": "amorphous Al₀.₆Si₀.₄N₁.₁₃ on Si", "family": "amorphous insulators on silicon, germanium and other cubic channels", "design": {"channel": "Si", "host": "Al", "guest": "Si", "share": 0.4, "nitrogen": 1}, "what": "one cell of amorphous Al₀.₆Si₀.₄N₁.₁₃", "formula": "Al40N76Si27", "method": "Quenched from the melt with the learned potential PET-MAD, which also gave the vibrations, and relaxed with its cell in r²SCAN (our DFT code). The gap with vibrations is from one snapshot, so its difference from the gap at rest is noisy. A gap is at Γ. It passes over one filled level for every 20 anions, and up to as many empty ones that are spread over fewer than ten atoms. The optical permittivity is from r²SCAN in VASP.", "check_against_measurements": {"summary": "This method failed its check, against internal photoemission from one group on 12 channels and photoemission from seven groups on silicon. Between channels, a change in the insulator's conduction edge over the channel's valence edge was 0.68 eV off (root mean square), where 0.5 was allowed and predicting no change gives 0.70. A change of insulator was 0.69 eV off for electrons, against 0.64, and 0.87 for holes, against 0.92. Without silica, both were about twice as far off as predicting no change. Against internal photoemission, the conduction edges of insulators other than silica lay 0.5 eV too low on silicon, on average, and 0.5 eV too high on germanium. Barriers for holes were 0.7 eV too high on average, and Al₂O₃'s and HfO₂'s on silicon 0.9 to 2.3 eV too high. Nine of the alloy channels weren't compared, SiGe among them. The channel's gap, which the barrier for electrons subtracts, is unchecked, as are the density, the permittivity and the bonds.", "properties": {}}, "caveats": ["By our own rule, a cell is partly crystallised if its cations' strongest Bragg peak is over half a perfect crystal's. Glassy ones have 0.15 to 0.4 of it, and some lie between.", "The hybrid's gaps of these glasses can miss those of real films by about 2 eV either way. Silica's is 9.9 eV against a measured 8.9 (Afanas'ev and Stesmans, 2000)."], "quench_ps": 13.8, "partly_crystallised": false, "density_g_cm3": 2.81, "optical_permittivity_zz": 4.036, "gap_ev": {"r2scan": 2.363, "hse06": 3.111, "dielectric_dependent_pbe0": 3.833, "dielectric_dependent_pbe0_with_vibrations": 4.266}, "cations": {"Al": {"anions_around": 4.0, "median_bond_angstrom": 1.895}, "Si": {"anions_around": 3.963, "median_bond_angstrom": 1.738}}, "largest_force_left_ev_angstrom": 0.027, "structure_from_learned_potential": {"lattice_angstrom": [[12.044, 0.0, 0.0], [0.0, 12.044, 0.0], [0.0, 0.0, 12.044]], "sites_fractional": [["Si", 0.4854, 0.0615, 0.6268], ["N", 0.8971, 0.7558, 0.9858], ["N", 0.1202, 0.1273, 0.0945], ["N", 0.8946, 0.8003, 0.7506], ["N", 0.2867, 0.2912, 0.7617], ["Al", 0.2278, 0.4419, 0.7955], ["N", 0.0834, 0.2761, 0.6208], ["Al", 0.4456, 0.306, 0.0223], ["Al", 0.6699, 0.0079, 0.2773], ["N", 0.9198, 0.1614, 0.2524], ["Si", 0.252, 0.9801, 0.6799], ["N", 0.6295, 0.5096, 0.1411], ["N", 0.6371, 0.0589, 0.1352], ["Al", 0.4066, 0.9112, 0.8918], ["N", 0.3389, 0.8219, 0.998], ["N", 0.5222, 0.824, 0.8411], ["N", 0.2733, 0.9406, 0.8159], ["N", 0.1333, 0.8643, 0.0557], ["Al", 0.0666, 0.9968, 0.0443], ["Si", 0.0263, 0.3838, 0.6886], ["N", 0.3609, 0.013, 0.1599], ["Al", 0.0354, 0.4049, 0.945], ["Al", 0.6904, 0.8077, 0.3534], ["Si", 0.4146, 0.3173, 0.2238], ["Al", 0.2105, 0.8402, 0.9111], ["Si", 0.3764, 0.5849, 0.6533], ["N", 0.6779, 0.1677, 0.3179], ["N", 0.1806, 0.7091, 0.4174], ["Si", 0.3634, 0.1069, 0.4784], ["N", 0.9322, 0.1276, 0.754], ["N", 0.6625, 0.8179, 0.0153], ["Al", 0.239, 0.4718, 0.0882], ["Al", 0.9794, 0.8214, 0.8771], ["N", 0.9716, 0.3477, 0.8219], ["Si", 0.3747, 0.4768, 0.388], ["N", 0.0727, 0.7424, 0.608], ["Al", 0.8588, 0.056, 0.8825], ["N", 0.2474, 0.6226, 0.0663], ["N", 0.1031, 0.497, 0.7298], ["Si", 0.1176, 0.4397, 0.3366], ["N", 0.7477, 0.2785, 0.1553], ["N", 0.4982, 0.1408, 0.5058], ["N", 0.2457, 0.4139, 0.3885], ["Si", 0.2294, 0.2714, 0.3639], ["Si", 0.3858, 0.8864, 0.5097], ["Al", 0.5888, 0.782, 0.1564], ["N", 0.6609, 0.3391, 0.5016], ["N", 0.3767, 0.5917, 0.3035], ["Al", 0.2479, 0.2613, 0.9076], ["N", 0.8746, 0.9303, 0.594], ["N", 0.4716, 0.3992, 0.3195], ["Al", 0.2688, 0.8965, 0.1215], ["Al", 0.6233, 0.9285, 0.9051], ["N", 0.8724, 0.5796, 0.8232], ["N", 0.6148, 0.5903, 0.8896], ["N", 0.2608, 0.2004, 0.4782], ["N", 0.7288, 0.5788, 0.6663], ["N", 0.3432, 0.1881, 0.9927], ["Si", 0.3498, 0.7144, 0.095], ["N", 0.3671, 0.9847, 0.4078], ["Al", 0.4784, 0.1469, 0.865], ["N", 0.9897, 0.9751, 0.9126], ["Al", 0.0273, 0.2268, 0.1664], ["N", 0.5011, 0.6612, 0.6528], ["Al", 0.0356, 0.6536, 0.4653], ["N", 0.2605, 0.8806, 0.5806], ["Al", 0.014, 0.1395, 0.6123], ["Al", 0.4167, 0.9204, 0.2807], ["Si", 0.8977, 0.6135, 0.956], ["Al", 0.4892, 0.0669, 0.0902], ["N", 0.1885, 0.396, 0.9509], ["N", 0.5693, 0.8797, 0.2707], ["N", 0.2605, 0.6589, 0.6429], ["Al", 0.1176, 0.6767, 0.0144], ["N", 0.6971, 0.7939, 0.6767], ["N", 0.7556, 0.2639, 0.7396], ["Si", 0.9725, 0.2053, 0.3797], ["Al", 0.1291, 0.6479, 0.7247], ["Al", 0.4798, 0.5264, 0.1936], ["N", 0.9529, 0.3473, 0.0742], ["Al", 0.0552, 0.0531, 0.7999], ["Al", 0.7863, 0.3001, 0.5726], ["Si", 0.877, 0.2457, 0.8148], ["N", 0.7358, 0.7223, 0.2034], ["Si", 0.6361, 0.1923, 0.1788], ["N", 0.8621, 0.3067, 0.3964], ["Si", 0.9419, 0.7983, 0.6048], ["N", 0.8683, 0.5118, 0.2331], ["Si", 0.7504, 0.5748, 0.1818], ["Si", 0.7766, 0.7487, 0.0616], ["Al", 0.5052, 0.6611, 0.4877], ["Al", 0.7, 0.1219, 0.7038], ["Al", 0.7766, 0.6922, 0.7681], ["N", 0.5057, 0.2329, 0.1452], ["N", 0.8964, 0.4154, 0.6229], ["N", 0.0866, 0.2813, 0.3287], ["Al", 0.8939, 0.4535, 0.3759], ["N", 0.3218, 0.7942, 0.2236], ["Si", 0.9805, 0.4761, 0.1441], ["N", 0.1341, 0.0603, 0.6774], ["N", 0.7276, 0.3902, 0.9506], ["N", 0.7447, 0.1235, 0.5539], ["N", 0.4315, 0.5112, 0.5203], ["N", 0.3856, 0.4176, 0.1129], ["N", 0.6445, 0.6901, 0.4376], ["Si", 0.7922, 0.8955, 0.7065], ["Al", 0.586, 0.5617, 0.7397], ["Al", 0.55, 0.412, 0.558], ["N", 0.5518, 0.1165, 0.7349], ["Al", 0.5474, 0.7144, 0.948], ["Al", 0.5424, 0.806, 0.6911], ["Si", 0.8121, 0.3016, 0.0311], ["N", 0.5043, 0.0208, 0.945], ["Al", 0.6304, 0.1957, 0.4629], ["Si", 0.8398, 0.5063, 0.7084], ["N", 0.487, 0.6789, 0.0954], ["N", 0.9563, 0.1034, 0.4753], ["N", 0.4916, 0.9187, 0.6022], ["Si", 0.8025, 0.2351, 0.2808], ["N", 0.7828, 0.598, 0.0386], ["Si", 0.8308, 0.0215, 0.488], ["N", 0.1122, 0.4644, 0.1958], ["N", 0.0251, 0.5108, 0.4144], ["N", 0.5638, 0.4136, 0.71], ["N", 0.7635, 0.9454, 0.3833], ["N", 0.3419, 0.0816, 0.632], ["N", 0.0096, 0.554, 0.0193], ["N", 0.1095, 0.7316, 0.8647], ["N", 0.7424, 0.9869, 0.8079], ["Al", 0.2265, 0.2114, 0.634], ["N", 0.8403, 0.1919, 0.9451], ["Al", 0.4304, 0.3696, 0.7742], ["N", 0.3621, 0.5054, 0.769], ["Si", 0.3069, 0.7105, 0.3439], ["Si", 0.6716, 0.5115, 0.9986], ["N", 0.5117, 0.296, 0.8878], ["N", 0.398, 0.7619, 0.4449], ["N", 0.3001, 0.237, 0.2462], ["N", 0.8888, 0.704, 0.5127], ["Al", 0.7408, 0.686, 0.5499], ["Al", 0.6472, 0.3378, 0.8223], ["Al", 0.273, 0.1404, 0.1287], ["Si", 0.2075, 0.7538, 0.5529]]}, "structure_after_r2scan": {"lattice_angstrom": [[12.207, -0.099, 0.154], [-0.099, 12.158, -0.199], [0.154, -0.199, 11.56]], "sites_fractional": [["Si", 0.4918, 0.0588, 0.6279], ["N", 0.8959, 0.7585, 0.9986], ["N", 0.1335, 0.1703, 0.0593], ["N", 0.8903, 0.8016, 0.7578], ["N", 0.2812, 0.2889, 0.771], ["Al", 0.2283, 0.4348, 0.8021], ["N", 0.0832, 0.2762, 0.6141], ["Al", 0.4501, 0.3065, 0.025], ["Al", 0.6762, 0.0027, 0.266], ["N", 0.9352, 0.1694, 0.2291], ["Si", 0.2525, 0.985, 0.6866], ["N", 0.624, 0.5157, 0.1394], ["N", 0.6393, 0.056, 0.1205], ["Al", 0.3994, 0.9091, 0.8932], ["N", 0.3243, 0.8201, 0.0002], ["N", 0.5182, 0.8254, 0.8466], ["N", 0.2664, 0.9494, 0.8267], ["N", 0.1355, 0.9135, 0.072], ["Al", 0.0627, 0.0341, 0.05], ["Si", 0.026, 0.3855, 0.6827], ["N", 0.3638, 0.0159, 0.1642], ["Al", 0.0337, 0.4117, 0.9361], ["Al", 0.6865, 0.8077, 0.3521], ["Si", 0.4229, 0.3134, 0.2383], ["Al", 0.1967, 0.8579, 0.928], ["Si", 0.3752, 0.5861, 0.6612], ["N", 0.6921, 0.1562, 0.3103], ["N", 0.1852, 0.702, 0.4198], ["Si", 0.3678, 0.1062, 0.4844], ["N", 0.9309, 0.1252, 0.7465], ["N", 0.6627, 0.8134, 0.0137], ["Al", 0.239, 0.4633, 0.0965], ["Al", 0.9744, 0.8276, 0.888], ["N", 0.9647, 0.3488, 0.8147], ["Si", 0.3691, 0.4783, 0.3943], ["N", 0.0722, 0.7382, 0.6149], ["Al", 0.8545, 0.0588, 0.882], ["N", 0.2469, 0.6147, 0.0749], ["N", 0.104, 0.4951, 0.7418], ["Si", 0.1135, 0.4264, 0.3441], ["N", 0.7482, 0.2822, 0.1544], ["N", 0.5038, 0.1359, 0.5015], ["N", 0.2429, 0.415, 0.3897], ["Si", 0.235, 0.2707, 0.3718], ["Si", 0.3861, 0.8849, 0.5151], ["Al", 0.5839, 0.7787, 0.1552], ["N", 0.6679, 0.3336, 0.4882], ["N", 0.3811, 0.5867, 0.3008], ["Al", 0.233, 0.2523, 0.9276], ["N", 0.8756, 0.9226, 0.5898], ["N", 0.4649, 0.3787, 0.3602], ["Al", 0.2672, 0.9028, 0.1332], ["Al", 0.6182, 0.9334, 0.9129], ["N", 0.8748, 0.5857, 0.8193], ["N", 0.6264, 0.5941, 0.8794], ["N", 0.2709, 0.2024, 0.4861], ["N", 0.7304, 0.5752, 0.6588], ["N", 0.3521, 0.1912, 0.9892], ["Si", 0.3434, 0.7168, 0.0935], ["N", 0.3644, 0.9815, 0.4135], ["Al", 0.47, 0.1497, 0.8655], ["N", 0.9834, 0.9839, 0.9187], ["Al", 0.0415, 0.2636, 0.1557], ["N", 0.5011, 0.6606, 0.6601], ["Al", 0.0399, 0.6494, 0.4662], ["N", 0.2604, 0.8787, 0.5884], ["Al", 0.0179, 0.1381, 0.6042], ["Al", 0.4199, 0.9226, 0.2816], ["Si", 0.9009, 0.619, 0.9583], ["Al", 0.4897, 0.0697, 0.091], ["N", 0.1839, 0.3964, 0.9584], ["N", 0.5684, 0.8828, 0.2695], ["N", 0.2609, 0.6604, 0.6534], ["Al", 0.1272, 0.6516, 0.0021], ["N", 0.6976, 0.789, 0.6791], ["N", 0.7589, 0.264, 0.7261], ["Si", 0.9791, 0.1983, 0.3707], ["Al", 0.1285, 0.6466, 0.7328], ["Al", 0.4748, 0.5425, 0.1734], ["N", 0.9415, 0.3576, 0.0646], ["Al", 0.0496, 0.0564, 0.7989], ["Al", 0.79, 0.2985, 0.5622], ["Si", 0.8741, 0.2448, 0.8055], ["N", 0.727, 0.7215, 0.2081], ["Si", 0.643, 0.1891, 0.174], ["N", 0.8715, 0.2973, 0.396], ["Si", 0.942, 0.7929, 0.6086], ["N", 0.8602, 0.5131, 0.2462], ["Si", 0.7457, 0.5752, 0.1896], ["Si", 0.7722, 0.7468, 0.0656], ["Al", 0.5039, 0.6597, 0.4912], ["Al", 0.7033, 0.1177, 0.701], ["Al", 0.7647, 0.6876, 0.777], ["N", 0.5132, 0.2324, 0.1506], ["N", 0.9008, 0.4211, 0.6079], ["N", 0.0958, 0.2747, 0.3387], ["Al", 0.89, 0.4505, 0.3985], ["N", 0.3232, 0.7942, 0.2274], ["Si", 0.9694, 0.477, 0.1478], ["N", 0.1383, 0.0677, 0.6769], ["N", 0.724, 0.3913, 0.9405], ["N", 0.7477, 0.1127, 0.5465], ["N", 0.4243, 0.519, 0.5249], ["N", 0.3895, 0.4148, 0.1264], ["N", 0.6422, 0.6907, 0.4375], ["Si", 0.7915, 0.8912, 0.7085], ["Al", 0.5876, 0.5523, 0.7239], ["Al", 0.5386, 0.3966, 0.519], ["N", 0.5584, 0.1203, 0.7359], ["Al", 0.5501, 0.7132, 0.9395], ["Al", 0.5453, 0.8049, 0.692], ["Si", 0.8075, 0.3092, 0.0235], ["N", 0.4963, 0.0219, 0.941], ["Al", 0.6385, 0.1859, 0.4598], ["Si", 0.843, 0.5126, 0.6986], ["N", 0.4796, 0.6796, 0.0862], ["N", 0.961, 0.0934, 0.463], ["N", 0.4951, 0.9164, 0.6043], ["Si", 0.8122, 0.2312, 0.2719], ["N", 0.7847, 0.5958, 0.0409], ["Si", 0.835, 0.0128, 0.4806], ["N", 0.0987, 0.4364, 0.194], ["N", 0.0259, 0.5066, 0.4178], ["N", 0.5557, 0.4068, 0.6901], ["N", 0.769, 0.9382, 0.3699], ["N", 0.3496, 0.0792, 0.639], ["N", 0.0078, 0.5568, 0.0221], ["N", 0.105, 0.7387, 0.8772], ["N", 0.739, 0.9879, 0.809], ["Al", 0.2225, 0.2127, 0.6419], ["N", 0.8322, 0.1956, 0.9388], ["Al", 0.427, 0.3689, 0.7713], ["N", 0.3593, 0.5038, 0.7767], ["Si", 0.312, 0.7068, 0.3466], ["Si", 0.6749, 0.5131, 0.9916], ["N", 0.512, 0.3004, 0.883], ["N", 0.4004, 0.7593, 0.4491], ["N", 0.3061, 0.2352, 0.2491], ["N", 0.8925, 0.696, 0.5119], ["Al", 0.7431, 0.6842, 0.546], ["Al", 0.6421, 0.3347, 0.8044], ["Al", 0.2806, 0.1421, 0.1243], ["Si", 0.209, 0.7512, 0.5609]]}, "run_times": ["r²SCAN and HSE06 on the channel's crystal in our DFT code (8 atoms): 26 s on 16 vCPUs (Intel Xeon).", "melt, quench and vibrations of the glass with PET-MAD, 6 runs (143 atoms): 4,135 to 4,321 s each on 4 vCPUs (AMD EPYC).", "r²SCAN relaxation of the glass in our DFT code, 6 runs (143 atoms): 68 to 460 s each on 16 vCPUs (AMD EPYC).", "levels of the glass in our DFT code, once with HSE06 and twice with dielectric-dependent PBE0, 6 runs (143 atoms): 167 to 442 s each on 16 vCPUs (AMD EPYC, Intel Xeon).", "melt and quench of the insulator on the channel with PET-MAD, 10 runs (263 atoms): 543 to 1,493 s each on 16 vCPUs (AMD EPYC, Intel Xeon).", "r²SCAN relaxation of the stack in our DFT code, 10 runs (263 atoms): 95 to 494 s each on 16 vCPUs (AMD EPYC, Intel Xeon)."]}